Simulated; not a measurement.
{"formula": "YCu4Au3O12", "space_group": "Im-3", "property": "relaxed structure and formation energy", "method": {"name": "r²SCAN", "program": "our DFT code", "known_error": "On oxides and halides in our tests, it missed measured formation enthalpies by 0.07 eV per atom and volumes by 1% on average. Its competing phases and elements may have used any of our builds. Put on one zero, their energies agreed within 0.13 meV per atom in nine of ten, but about one magnetic run in fifty ended in another state."}, "notes": ["A learned potential took the relaxation's first steps, and DFT finished it. No distortion of lower symmetry was looked for, except any that an order of spins or orbitals brings, so the crystal may be unstable against one.", "The values with spin–orbit coupling rest on a further run, with no atom moved and the spins started along c. All the others leave it out. In our tests on six compounds, our DFT code and VASP differed by 0.01 eV per atom on average in the coupling's effect on the formation energy.", "The hull is built from a list of measured and predicted phases of these elements, in the same method. Most of those were relaxed by a learned potential and then loosely by DFT, which in a few left the potential's cell as it was.", "In our tests the cohesive energies of 22 transition metals missed by 0.4 eV per atom on average, and a compound carries its elements' errors in proportion.", "Our list of phases has no other structure of this formula, so none was compared.", "r²SCAN binds monovalent Cu in oxides too weakly against divalent Cu and the metal, by about 0.1 eV for each Cu atom in our test against measurement. So it makes Cu₂O unstable against CuO and Cu, though the real one is stable.", "Its gap is called direct or indirect in the zone of the magnetic cell, which is twice as large as the crystal's primitive cell and folds its bands.", "r²SCAN can choose the wrong magnetic order, or give one to a crystal that really has none."], "caution": "Some of these results are doubtful; see the notes after them.", "structure": {"cell": {"a": 7.446}, "sites": [["Y", "2a", 0, 0, 0], ["Cu", "8c", 0.25, 0.25, 0.25], ["Au", "6b", 0, 0.5, 0.5], ["O", "24g", 0, 0.1732, 0.294]], "relaxed_in": "r²SCAN", "before_relaxation": {"source": "a calculated one from the Alexandria database", "space_group": "Im-3", "cell": {"a": 7.549}, "sites": [["Y", "2a", 0, 0, 0], ["Cu", "8c", 0.25, 0.25, 0.25], ["Au", "6b", 0, 0.5, 0.5], ["O", "24g", 0, 0.1734, 0.293]]}}, "values": {"formation_energy_eV_per_atom": -0.893, "energy_above_hull_meV_per_atom": 0, "cohesive_energy_eV_per_atom": 4.1, "band_gap_eV": 0.57, "gap_is_direct": false, "least_direct_gap_eV": 0.78, "density_g_per_cm3": 9.06, "volume_Å3_per_atom": 10.32, "magnetic_order": "antiferromagnetic", "kind_of_order_is_decided_in_this_method": true, "net_moment_μB_per_formula_unit": 0.0, "formation_energy_with_spin_orbit_eV_per_atom": -0.908, "band_gap_with_spin_orbit_eV": 0.53, "dimensions_of_bonding": 3, "is_polar": false, "nearest_neighbours_Å": {"Cu–O": 1.97, "Au–O": 2.0, "Y–O": 2.54}, "neighbours": {"Y": "12 O at 2.54 Å [YO₁₂ icosahedron]", "Cu": "6 O at 1.97 Å [CuO₆ octahedron, angles 86 to 94°]", "Au": "8 O (4 at 2.00 and 4 at 2.88 Å) [AuO₄ square, angles 80 to 100°; 4 more O at 3.27 Å]", "O": "2 Cu at 1.97 Å, 2 Au at 2.00 and 2.88 Å and 1 Y at 2.54 Å"}, "shortest_distances_of_other_pairs_Å": {"Y–Cu": 3.22, "Cu–Au": 3.22, "Y–Au": 3.72, "Cu–Cu": 3.72, "Au–Au": 3.72}, "lowest_mixture_of_other_formulas": [{"formula": "CuAuO2", "space_group": "R-3m", "share_of_atoms": 0.4, "formation_energy_eV_per_atom": -0.487, "structure_is_from": "the Materials Project"}, {"formula": "YCu2O4", "space_group": "C2/c", "share_of_atoms": 0.35, "formation_energy_eV_per_atom": -1.91, "structure_is_from": "the Materials Project"}, {"formula": "O2", "space_group": "C2/m", "share_of_atoms": 0.125, "formation_energy_eV_per_atom": -0.028, "structure_is_from": "the Materials Project"}, {"formula": "Au2O3", "space_group": "Fdd2", "share_of_atoms": 0.125, "formation_energy_eV_per_atom": -0.144, "structure_is_from": "the Materials Project"}], "energy_above_that_mixture_meV_per_atom": -8}, "notes_on_the_results": {"notes": ["Through its 12 O, Y shares faces with 8 Cu, edges with 6 Au, and corners with 12 Au. Through its 6 O, Cu shares faces with 2 Y, edges with 6 Au, and corners with 6 Cu (Cu–O–Cu 141°). Through its 8 O, Au shares edges with 2 Y, 8 Cu and 4 Au, and corners with 4 Y.", "The formation energy is relative to hcp Y (ferromagnetic in r²SCAN, unlike the real metal; the moments lower that metal by about 40 meV per Y atom), fcc Cu, fcc Au and O₂ molecules.", "Without a U, the gap in r²SCAN of a compound with moments on an open d shell can be several times too narrow."]}, "run_times": {"relaxation_and_ground_state": ["The learned potential PET-MAD, first guess at the structure, which DFT may not use (20 atoms): 14 s on 4 vCPUs (AMD EPYC).", "Our DFT code, r²SCAN single point, 8 runs (20 atoms): from 11 s (5×5×5 k-mesh, light settings) to 35 s (4×4×4 k-mesh, spin-polarised) on 4 vCPUs (Intel Xeon), summing to 2.7 min.", "Our DFT code, r²SCAN single point, 6 runs (spin-polarised): from 5 s (20 atoms, 5×5×5 k-mesh, light settings) to 78 s (40 atoms, 54 k-points, light settings) on 16 vCPUs, summing to 2.9 min.", "Our DFT code, r²SCAN relaxation, 4 runs: from 6 s (20 atoms, 6×6×6 k-mesh, 4 steps) to 17 s (20 atoms, 6×6×6 k-mesh, spin-polarised, 5 steps) on 16 vCPUs, summing to 47 s.", "Our DFT code, r²SCAN single point with band energies, 4 runs (40 atoms, spin-polarised): from 21 s (5×5×5 k-mesh, bands at 32 k-points) to 31 s (5×5×5 k-mesh, bands at 15 k-points) on 16 vCPUs, summing to 96 s.", "Our DFT code, r²SCAN+SOC single point with band energies (40 atoms, 32 k-points, bands at 10 k-points): 2.5 min on 16 vCPUs (Intel Xeon).", "Together these used 2.3 vCPU-hours."]}}